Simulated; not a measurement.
{"fragment": "MoCp(CO)2(NO)", "formula": "MoC7H5NO3", "covered_by": "O*, 8 in the cell, or 4.6 a nm²", "abbreviations": {"Cp": "cyclopentadienyl, C5H5"}, "face": "Mo(110)", "about": "Part of a network of reactions for the thermal atomic layer deposition of Mo on itself. The slab was cut from the crystal at rev-vdW-DF2's lattice (a = 3.149 Å), and is 6.7 Å thick, with its lowest 50% of atoms held. In rev-vdW-DF2's tests of this slab with Cl, CO and an adatom, a finer k-mesh than the energies' moved an energy of adsorption by up to 0.03 eV (1.5%), a wider cell (where the site was the same) by 0.02 eV (0.8%), and more held layers by 0.02 eV (0.9%), where the percentages are of those energies' mean size. ", "method": "Plane-wave PAW DFT in our DFT code. rev-vdW-DF2 made the structures and vibrations, from starts that learned potentials proposed, and r²SCAN+rVV10, optB88-vdW and RPBE are single points on those structures. optB88-vdW is close kin to rev-vdW-DF2, so their agreement shows little. RPBE has no dispersion, so it binds large fragments too weakly, to the slab and to each other. A star marks what is adsorbed. Energies are electronic, with no zero-point energy unless they say so. PET-MAD ran with D3 dispersion. The slab is Mo100, with its lowest 50 atoms held, in a cell of 1.75 nm² by 25 Å, with a dipole correction. Its k-mesh is 2×2 shifted for structures and 3×3 for energies, which are extrapolated from a Gaussian smearing of 0.2 eV. Each energy had a search for lower electronic states. rev-vdW-DF2's also tested for a magnet, and the other methods have spin only where it found one. In a bond or a structure the slab's atoms are marked (s) and the layer's (l), and z is from the slab's highest atom under the layer alone. Atoms count as bonded within 1.22 times the sum of their covalent radii plus 0.1 Å, and hollows of different stacking aren't told apart. Wavenumbers are with the slab held still, so by the reduced mass the stretch of a bond to one of its atoms is too low, by up to about half where that atom is much the lighter. The layer is held still too, so the stretch of a heavy atom's bond to one of its light atoms can be several times too low. The layer's copies are spectators, and whatever the equation names is added to them. Every structure has that same count, which stay whole on the slab but are arranged anew, and its energy is taken against the layer alone, as its own search arranged it, which needn't be the lowest way. What is added can squeeze the spectators into the rest of a small cell, which can cost more than on a wide face at this coverage. Only a metal atom that is added, bare or in a complex, may bond to spectators, and not if one of its ligands is their like. Any other bond to one counts as another species, and so as another step. Whether such a layer would form, or last at a process's temperature, isn't tested here.", "the_layer_alone_in_rev-vdW-DF2": {"copies_by_their_bonds": {"O to 3 Mo": 8}}, "known_errors": ["Against 9 binding energies of H, O and small molecules on Ru, Rh and Ir, derived from measurements, the mean absolute error was 0.33 eV (29% of the mean size) in rev-vdW-DF2, 0.49 (43%) in r²SCAN+rVV10, 0.33 (29%) in optB88-vdW and 0.29 (25%) in RPBE. In rev-vdW-DF2, all of them were too strong. RPBE's error is mostly that of NH₃ and two alkanes, which it binds too weakly or not at all. In rev-vdW-DF2, 7 differences between them of over 0.2 eV (0.61 on average) were 25% off, and 100% had the right sign. So rev-vdW-DF2 missed our pass mark (0.2 eV and 25%, with differences under 50% off and 85% right in sign). Trends between faces are barely tested. No measured case had a halogen, a precursor or a large ligand, or was on Mo or a compound.", "In all 26 whole reactions that were checked against tabulated enthalpies (of metal halides, carbonyls and RuO₄), all four methods put the way from the gaseous precursor to the film too far uphill, by a mean 1.6 to 1.9 eV a molecule (47% to 57% of the mean size). Their spread doesn't show this error, and how it's shared among the steps is unknown.", "That check is of clean faces. Among spectators only two values were checked, water's binding among O on Ru and CO's barrier to burning among O on Rh (with 0.44 of a layer, against the measured 0.5), and the mean absolute error was 0.18 eV (20% of the mean size) in rev-vdW-DF2, 0.33 (37%) in r²SCAN+rVV10, 0.18 (21%) in optB88-vdW and 0.27 (30%) in RPBE. These are too few for a pass.", "A lower arrangement may exist. A fragment that is no step's reactant has seldom had such a start.", "Of 161 random states and tops on covered faces, a search twice as long from another seed found one lower by over 0.1 eV for 29 (18%), by 1.12 eV at most, and only a higher one for 25. It found one for 1 of the 2 that had none.", "In 14 random cases with no spin in the narrower cells, VASP's r²SCAN+rVV10 gave the saddles' heights over their two ends within 0.008 eV of this program's on average (1.0% of their mean size), and 0.04 eV at worst."], "search": "The learned potential PET-MAD relaxed 56 starts, and then 48 changes to the lowest. The starts brought the free molecule down onto the layer or into a hole in it, or took its poses from the clean face, so a lower form may lie behind a barrier. Some were set aside, as it broke up (3 starts). Another learned potential relaxed the lowest again. DFT relaxed 4 of the proposed structures.", "reaction": "MoCp(CO)2(NO)(g) → MoCp(CO)2(NO)*", "its_energy_eV": {"covered": {"rev-vdW-DF2": -6.0, "r²SCAN+rVV10": -6.65, "optB88-vdW": -5.81, "RPBE": -3.28, "range": "3.37 eV, 62% of their mean size (0.84 eV without RPBE)", "signs": "agree"}, "clean": {"rev-vdW-DF2": -6.14, "r²SCAN+rVV10": -6.77, "optB88-vdW": -5.96, "RPBE": -3.51}}, "rise_from_the_clean_face_eV": {"rev-vdW-DF2": 0.14, "r²SCAN+rVV10": 0.13, "optB88-vdW": 0.14, "RPBE": 0.23, "range": "0.10 eV, 62% of their mean size (0.01 eV without RPBE)", "signs": "agree"}, "entrance": "PET-MAD pressed the molecule through the layer onto the slab and lifted it off in several ways, and DFT relaxed only the highest point of the lowest one or two, with the height of its centre held and springs that keep its bonds from stretching far, which can raise it. A point whose layer then moved by over 0.8 Å is passed over, so the easiest way in may be lower. It lay 3.1 Å from the slab, and at -0.45 eV against the free molecule in rev-vdW-DF2. So no clear barrier over the gas was seen, but the potential may hide one further in.", "in_rev-vdW-DF2": {"bonded": "Mo to 3 Mo; C to 3 Mo (×2); O to 2 Mo (×2); O to 1 Mo; N to 3 Mo", "bonded_on_the_clean_face": "Mo to 3 Mo; C to 3 Mo (×2); O to 2 Mo (×2); O to 1 Mo; N to 3 Mo", "bonds_to_the_slab_Å": {"Mo1–Mo(s)": [2.79, 2.94, 2.94], "C12–Mo(s)": [2.23, 2.27, 2.32], "O13–Mo(s)": [2.13, 2.26], "C14–Mo(s)": [2.21, 2.38, 2.41], "O15–Mo(s)": [2.14], "N16–Mo(s)": [2.09, 2.18, 2.29], "O17–Mo(s)": [2.1, 2.25]}, "own_bonds_Å": {"Mo1–C2": 2.34, "Mo1–C4": 2.34, "C2–C4": 1.43, "Mo1–C6": 2.34, "C4–C6": 1.43, "Mo1–C8": 2.35, "C6–C8": 1.43, "Mo1–C10": 2.34, "C2–C10": 1.43, "C8–C10": 1.42, "Mo1–C12": 2.0, "C12–O13": 1.36, "Mo1–C14": 2.01, "C14–O15": 1.28, "Mo1–N16": 2.0, "N16–O17": 1.46}, "bader_charge_e": -2.72, "bader_charges_e": {"Mo1": 1.41, "C2": -0.13, "C4": -0.12, "C6": -0.12, "C8": -0.12, "C10": -0.12, "C12": -0.28, "O13": -1.07, "C14": -0.04, "O15": -1.08, "N16": -0.8, "O17": -0.69}, "work_function_eV": {"the_layer_alone": 5.01, "with_it": 4.49}, "wavenumbers_cm-1": "50 61 66 127 137 147 163 236 256 302 307 322 341 347 360 363 384 404 430 468 488 532 549 594 599 617 723 809 819 824 825 836 905 907 1000 1002 1048 1053 1062 1110 1248 1299 1346 1349 1414 1416 3134 3138 3148 3151 3159", "to_the_nearest_spectators_Å": ["O17–O(l) 3.15", "O15–O(l) 3.74", "Mo1–O(l) 3.86"], "structure_Å": "Mo1 0.00 0.00 2.34; C2 1.19 -0.59 4.26; H3 2.15 -1.11 4.16; C4 1.00 0.82 4.28; H5 1.79 1.57 4.22; C6 -0.40 1.08 4.38; H7 -0.87 2.05 4.39; C8 -1.07 -0.18 4.42; H9 -2.15 -0.32 4.45; C10 -0.09 -1.21 4.34; H11 -0.28 -2.28 4.30; C12 1.61 0.71 1.38; O13 2.94 0.72 1.66; C14 -1.53 1.08 1.62; O15 -2.54 1.76 2.05; N16 -0.18 -1.70 1.30; O17 0.28 -3.05 1.63; Mo(s) -1.76 -0.78 0.12; Mo(s) 0.98 -0.76 -0.16; Mo(s) 0.08 1.84 0.05; Mo(s) 2.84 1.89 -0.11; Mo(s) 3.76 -0.67 0.07; Mo(s) -2.71 1.87 -0.08; Mo(s) -0.80 -3.38 -0.13; Mo(s) 1.88 -3.40 0.09; O(l) 3.32 -2.38 1.17; O(l) -2.15 5.36 1.12; O(l) -3.27 -1.70 1.20"}, "doubts": ["Some of these results are doubtful; see the notes after them."], "notes_on_the_results": {"doubts": ["In rev-vdW-DF2 2 of 4 starts of MoCp(CO)2(NO)* on the clean face didn't stay as they were. The lowest of those became MoCpN(CO)2* + O*, 3.82 eV below the given state, which may be short-lived.", "On PET-MAD 39 of 112 starts of MoCp(CO)2(NO)* on the clean face broke up, so it may split as it lands. Its state is only the lowest that stayed whole."]}, "run_times": ["a search for a fragment's layers with the learned potential PET-MAD (137 atoms): 3,365 s on 16 vCPUs (AMD EPYC).", "anneals by molecular dynamics, and relaxations with a learned potential, and not DFT (108 atoms): 168 s on one shared H100.", "relaxations with a learned potential, and not DFT, 2 runs (108 to 125 atoms): 2 s each on one shared H100.", "rev-vdW-DF2 relaxation of a slab in our DFT code, 8 runs (108 to 125 atoms): 84 to 2,027 s each on 16 vCPUs (AMD EPYC, Intel Xeon).", "rev-vdW-DF2 single point on a slab in our DFT code, with a search for lower electronic states, 4 runs (108 atoms): 52 to 416 s each on 16 vCPUs (AMD EPYC).", "a search for a fragment's poses with the learned potential PET-MAD (117 atoms): 1,291 s on 16 vCPUs (AMD EPYC).", "a search for a fragment's poses among spectators with the learned potential PET-MAD (125 atoms): 1,004 s on 16 vCPUs (AMD EPYC).", "r²SCAN+rVV10 single point on a slab in our DFT code, with a search for lower electronic states, 4 runs (108 to 125 atoms): 340 to 806 s each on 16 vCPUs (AMD EPYC).", "optB88-vdW single point on a slab in our DFT code, with a search for lower electronic states, 4 runs (108 to 125 atoms): 77 to 257 s each on 16 vCPUs (AMD EPYC, Intel Xeon).", "RPBE single point on a slab in our DFT code, with a search for lower electronic states, 4 runs (108 to 125 atoms): 122 to 153 s each on 16 vCPUs (AMD EPYC).", "a run of our DFT code that needed more memory, 3 runs (108 to 125 atoms): 223 to 393 s each on 16 vCPUs (AMD EPYC, Intel Xeon).", "rev-vdW-DF2 single point on a slab in our DFT code, with a search for lower electronic states, 3 runs (108 to 125 atoms): 267 to 882 s each on 32 vCPUs (AMD EPYC, Intel Xeon).", "rev-vdW-DF2 force constants of an adsorbate by finite differences in our DFT code, 3 runs (125 atoms): 1,270 to 2,501 s each on 16 vCPUs (AMD EPYC, Intel Xeon).", "rev-vdW-DF2 relaxation with a molecule's height held in our DFT code, with the learned potential PET-MAD choosing the steps, 2 runs (125 atoms): 964 to 1,360 s each on 16 vCPUs (Intel Xeon)."]}